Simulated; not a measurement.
{"formula": "Zr3NbC4", "space_group": "R-3m", "property": "Raman spectrum", "method": {"name": "harmonic modes at Γ, from force constants by perturbation theory in r²SCAN", "program": "The DFT code, with our own scripts for the modes and their symmetries", "known_error": "In our tests on 8 metals, half of 23 measured Raman lines were met within 2.1%, but three were 13 to 15% off."}, "notes": ["Only a few kinds of bond are examined in naming a mode's motion, so it may also stretch others.", "The lines' areas aren't calculated.", "The k-points can move a metal's low modes far: in our tests a denser mesh raised one by half in one metal, and made a large imaginary one real in another."], "caution": "Some of these results are doubtful; see the notes after them.", "structure": {"cell": {"a": 3.286, "c": 32.248}, "sites": [["Zr", "3a", 0, 0, 0], ["Zr", "6c", 0, 0, 0.2487], ["Nb", "3b", 0, 0, 0.5], ["C", "6c", 0, 0, 0.1277], ["C", "6c", 0, 0, 0.3759]], "relaxed_in": "r²SCAN", "starting_structure": "a calculated one from the Materials Project"}, "values": {"lines_allowed_by_symmetry": 6, "strongest_line_cm-1": null, "strongest_line_percent_of_area": null, "strongest_line_efficiency_1e-9_per_cm_per_sr": null, "total_efficiency_1e-9_per_cm_per_sr": null, "lines": [{"frequency_cm-1": 133, "symmetry": "Eg", "kinetic_energy_and_motion": "Zr 97%"}, {"frequency_cm-1": 219, "symmetry": "A1g", "kinetic_energy_and_motion": "Zr 98%"}, {"frequency_cm-1": 494, "symmetry": "Eg", "kinetic_energy_and_motion": "C 97%; stretches Zr–C"}, {"frequency_cm-1": 540, "symmetry": "Eg", "kinetic_energy_and_motion": "C 100%; stretches Zr–C"}, {"frequency_cm-1": 585, "symmetry": "A1g", "kinetic_energy_and_motion": "C 98%; stretches Zr–C"}, {"frequency_cm-1": 685, "symmetry": "A1g", "kinetic_energy_and_motion": "C 100%; stretches Zr–C"}], "optical_modes_by_where_symmetry_allows_them": {"Raman": "3A1g + 3Eg", "infrared": "4A2u + 4Eu"}}, "ground_state": {"method": "r²SCAN", "program": "dft", "energy_above_hull_meV_per_atom": 7, "magnetic_order": "none"}, "notes_on_the_results": {"notes": ["In r²SCAN the crystal has no gap, so any laser would be in resonance.", "A separate calculation of its harmonic spectrum, by frozen waves, found no imaginary mode at its own wavevectors."]}, "run_times": {"this_property": ["r²SCAN DFPT Γ-point phonons with their ground state (8 atoms, 1,024 k-points): 13 min on 16 vCPUs (Intel Xeon)."]}}